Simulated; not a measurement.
{"formula": "La2Cu3Zn6", "space_group": "P-62m", "property": "orbital make-up of the electronic states", "method": {"name": "r²SCAN, with Löwdin's projections of the states", "program": "our DFT code", "known_error": "In our tests on 61 crystals, our DFT code and VASP agreed within 0.05 eV on a centre and 1 point on a share nine times in ten, but another choice of orbitals often changes a share by 10 to 60% of itself, and typically moves a centre by 0.1 eV, or by 0.3 for an early metal's d and 0.7 for a metal's p."}, "notes": ["Our DFT code projects the states on free atoms' orbitals, made orthogonal by Löwdin's method, and our own script averages over energy, so counts and shares are approximate.", "A shell's centre is the mean energy of the middle 80% of its filled states, over all its element's atoms, and its marks are the means around their 10% and 90% points. Its count includes its share of the bonds, so a formally empty shell has one too.", "In our tests against measurement (in arXiv:1505.05245 and arXiv:2007.11150), r²SCAN put the d states of Zn and Cd 1.6 to 3.2 eV too high.", "Energies are from the Fermi level, and states are counted down to −12 eV, or −17 for La 5d and Zn 3d. A shell may have gaps between its marks, so its centre is a mean and needn't be a level. Weight in a distant band can pull a mark far out, and the centre too.", "Densities of states are of both spins, and are converged to about 5%, except beside narrow peaks and in dips. Those at the Fermi level are averaged over about 0.1 eV, so beside a steep edge they take in its tail.", "The d shell of La is wide enough to take in part of the neighbours' states, so its weight in the filled states and at the Fermi level can be too high.", "The f shell of La is empty in the free atom, so its count is mixed in from other states, and its weight in the filled states and at the Fermi level depends much on the projection."], "caution": "Some of these results are doubtful; see the notes after them.", "structure": {"cell": {"a": 7.479, "c": 4.148}, "sites": [["La", "2c", "1/3", "2/3", 0], ["Cu", "3g", 0.3817, 0, 0.5], ["Zn", "3f", 0.1942, 0, 0], ["Zn", "3g", 0.726, 0, 0.5]], "relaxed_in": "r²SCAN", "starting_structure": "a calculated one from the Alexandria database"}, "values": {"filled_shells": {"La 5d": {"electrons_per_atom": 2.7, "centre_eV": -2.18, "lower_mark_eV": -5.5, "upper_mark_eV": -0.2}, "La 4f": {"electrons_per_atom": 0.2, "centre_eV": -1.58, "lower_mark_eV": -4.4, "upper_mark_eV": -0.1}, "Cu 3d": {"electrons_per_atom": 9.8, "centre_eV": -3.24, "lower_mark_eV": -3.8, "upper_mark_eV": -2.7}, "Zn 3d": {"electrons_per_atom": 10.0, "centre_eV": -7.4, "lower_mark_eV": -7.9, "upper_mark_eV": -7.0}}, "states_at_the_fermi_level_per_eV_per_atom": 0.54, "mean_states_per_eV_per_atom_in_ranges_from_the_fermi_level": {"−1.5 to 0 eV": 0.44, "−0.3 to 0 eV": 0.57, "0 to 0.3 eV": 0.64, "0 to 1.5 eV": 0.52}, "shares_at_the_fermi_level_percent": {"La 5d": 42, "Cu 3d": 5, "La 4f": 4, "Zn 3d": 1, "the rest": 48}, "states_at_the_fermi_level_per_eV_per_atom_of_its_element": {"La 5d": 1.26, "La 4f": 0.12, "Cu 3d": 0.093, "Zn 3d": 0.009}}, "ground_state": {"method": "r²SCAN", "program": "our DFT code", "energy_above_hull_meV_per_atom": 102, "magnetic_order": "none"}, "notes_on_the_results": {"notes": ["Within 1.5 eV of the Fermi level the density of states, per eV and atom and averaged over about 0.1 eV, is highest (0.69) at +0.20 eV. It stays above half of that from −1.08 to +1.38 eV. Within 1.5 eV of the Fermi level it is lowest (0.22) at the upper end of that range.", "The rest of the states lies in shells that aren't named, such as most elements' outer s, or in no orbital, as between the atoms. At the Fermi level it is so large that the named shells are a poor description. Most metals' empty p shells aren't projected on, so their neighbours' counts and shares take in part of that weight."]}, "run_times": {"this_property": ["Our DFT code, r²SCAN single point with density of states (11 atoms, 324 k-points, 1,600-point k-mesh for the density of states): 29 s on 16 vCPUs (AMD EPYC)."]}}